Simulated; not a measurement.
{"formula": "Y3ZnSn3", "space_group": "C2/m", "property": "relaxed structure and formation energy", "method": {"name": "r²SCAN", "program": "dft", "known_error": "On alloys and other crystals with few anions or none in our tests, it missed measured formation enthalpies by 0.05 eV per atom and volumes by 1.5% on average. Its competing phases and elements may have used any of our builds. Put on one zero, their energies agreed within 0.13 meV per atom in nine of ten, but about one magnetic run in fifty ended in another state."}, "notes": ["A learned potential took the relaxation's first steps, and DFT finished it. No distortion of lower symmetry was looked for, except any that an order of spins or orbitals brings, so the crystal may be unstable against one.", "The values with spin–orbit coupling rest on a further run, with no atom moved and the spins started along c. All the others leave it out.", "The hull is built from a list of measured and predicted phases of these elements, in the same method. Most of those were relaxed by a learned potential and then loosely by DFT, which in a few left the potential's cell as it was.", "In our tests the cohesive energies of 22 transition metals missed by 0.4 eV per atom on average, and a compound carries its elements' errors in proportion.", "The states at the Fermi level are averaged over about 0.1 eV.", "A label such as Y1 counts that element's sites, in the structure's order.", "The formation energy is relative to hcp Y (ferromagnetic in r²SCAN, unlike the real metal; the moments lower that metal by about 40 meV per Y atom), hcp Zn and grey Sn.", "Our list of phases has no other structure of this formula, so none was compared.", "r²SCAN puts grey tin, the reference for Sn, about 0.1 eV per atom too far below white tin, the metal (against the real difference in Mehl et al., arXiv:2010.07168). So a metal's formation energy can be about 0.1 eV too high for each Sn atom, as our fit to measured intermetallics also finds, with a wide scatter. That changes its energy above the hull only where elemental Sn is a competing phase."], "caution": "Some of these results are doubtful; see the notes after them.", "values": {"formation_energy_eV_per_atom": -0.737, "energy_above_hull_meV_per_atom": 44, "cohesive_energy_eV_per_atom": 4.11, "band_gap_eV": 0.0, "states_at_fermi_level_per_eV_per_atom": 0.47, "unenhanced_sommerfeld_coefficient_mJ_per_K2_per_mol_of_atoms": 1.11, "density_g_per_cm3": 6.42, "volume_Å3_per_atom": 25.42, "magnetic_order": "ferromagnetic", "kind_of_order_is_decided_in_this_method": false, "net_moment_μB_per_formula_unit": 0.47, "formation_energy_with_spin_orbit_eV_per_atom": -0.739, "band_gap_with_spin_orbit_eV": 0.0, "states_at_fermi_level_with_spin_orbit_per_eV_per_atom": 0.47, "dimensions_of_bonding": 3, "is_polar": false, "nearest_neighbours_Å": {"Zn–Sn": 2.7, "Sn–Sn": 2.99, "Y–Sn": 3.09}, "neighbours": {"Y1": "7 Sn at 3.13 to 3.62 Å, 3 Zn (2 at 3.22 and 1 at 3.35 Å) and 1 Y at 3.70 Å", "Y2": "7 Sn at 3.09 to 3.41 Å", "Y3": "6 Sn at 3.14 to 3.38 Å and 2 Zn at 3.17 Å", "Zn": "4 Sn (2 at 2.70, 1 at 2.72 and 1 at 2.84 Å) and 5 Y (2 at 3.17, 2 at 3.22 and 1 at 3.35 Å)", "Sn1": "3 Zn (2 at 2.70 and 1 at 2.84 Å), 6 Y at 3.17 to 3.62 Å and 1 Sn at 3.20 Å", "Sn2": "2 Sn at 2.99 and 3.05 Å and 7 Y at 3.09 to 3.41 Å", "Sn3": "1 Zn at 2.72 Å, 1 Sn at 2.99 Å and 7 Y (4 at 3.13, 1 at 3.14 and 2 at 3.38 Å)"}, "lowest_mixture_of_other_formulas": [{"formula": "YSn", "space_group": "Cmcm", "share_of_atoms": 0.571, "formation_energy_eV_per_atom": -0.853, "structure_is_by_analogy": true}, {"formula": "YZnSn", "space_group": "P6_3/mmc", "share_of_atoms": 0.429, "formation_energy_eV_per_atom": -0.685, "structure_is_from": "the Materials Project"}], "energy_above_that_mixture_meV_per_atom": 44}, "structure": {"cell": {"a": 11.375, "b": 4.427, "c": 14.907, "beta": 108.55}, "sites": [["Y", "4i", 0.0165, 0, 0.3805], ["Y", "4i", 0.1013, 0, 0.9219], ["Y", "4i", 0.2343, 0, 0.2309], ["Zn", "4i", 0.2783, 0, 0.6198], ["Sn", "4i", 0.3522, 0, 0.4545], ["Sn", "4i", 0.3734, 0, 0.9235], ["Sn", "4i", 0.49, 0, 0.77]], "relaxed_in": "r²SCAN", "before_relaxation": {"source": "a calculated one from the Alexandria database", "space_group": "C2/m", "cell": {"a": 11.385, "b": 4.45, "c": 14.924, "beta": 108.15}, "sites": [["Y", "4i", 0.0159, 0, 0.3791], ["Y", "4i", 0.1014, 0, 0.9215], ["Y", "4i", 0.2325, 0, 0.2302], ["Zn", "4i", 0.2749, 0, 0.6239], ["Sn", "4i", 0.3535, 0, 0.4567], ["Sn", "4i", 0.3746, 0, 0.9243], ["Sn", "4i", 0.4933, 0, 0.7707]]}}, "notes_on_the_results": {"notes": ["The magnetic order is undecided, since the lowest states are too close to rank with confidence. DFT often gives a metal weak moments that the real one lacks, so this one's may not be real."]}, "run_times": {"relaxation_and_ground_state": ["The learned potential PET-MAD, first guess at the structure, which DFT may not use (14 atoms): 18 s on 4 vCPUs (AMD EPYC).", "r²SCAN single point, 2 runs (14 atoms): 17 s (108 k-points, light settings) and 30 s (36 k-points, spin-polarised) on 4 vCPUs (AMD EPYC).", "r²SCAN single point, 11 runs: from 14 s (14 atoms, 108 k-points, spin-polarised, light settings) to 2.4 min (28 atoms, 60 k-points, spin-polarised, light settings) on 16 vCPUs (AMD EPYC), summing to 6.6 min.", "r²SCAN relaxation, 2 runs (14 atoms, 120 k-points): 18 s (5 steps) and 43 s (spin-polarised, 6 steps) on 16 vCPUs (AMD EPYC).", "r²SCAN single point with band energies (14 atoms, 288 k-points, bands at 215 k-points, spin-polarised): 87 s on 16 vCPUs (AMD EPYC).", "r²SCAN single point with density of states (14 atoms, 100 k-points, 800-point k-mesh for the density of states, spin-polarised): 58 s on 16 vCPUs (AMD EPYC).", "r²SCAN+SOC single point with density of states (14 atoms, 100 k-points, 800-point k-mesh for the density of states): 3.5 min on 16 vCPUs (AMD EPYC).", "Together these used 3.7 vCPU-hours."]}}